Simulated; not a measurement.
{"formula": "Ba2NiWO6", "space_group": "Fm-3m", "property": "relaxed structure and ground state", "method": {"name": "LDA", "program": "dft", "in_general": "The crystal is relaxed with density functional theory in a plane-wave PAW code, using LDA, the local density approximation, with spin. DFT starts from a learned potential's guess (PET-MAD or PET-OMat) where that lies near the starting structure, and from the starting structure too where the guess goes far. A few collinear magnetic orders are tried wherever a moment survives, and the relaxation keeps the starting symmetry unless such an order lowers it. All this is at 0 K, for perfectly ordered crystals, without zero-point energy, spin–orbit coupling, a Hubbard U or long-range dispersion forces.", "caveats": ["Its PAW files were made for PBE, and in tests two programs' LDA formation energies typically differed by 0.01 eV per atom, and by 0.02 in oxides."]}, "structure": {"cell": {"a": 7.917}, "sites": [["Ba", "8c", 0.25, 0.25, 0.25], ["Ni", "4a", 0, 0, 0], ["W", "4b", 0.5, 0.5, 0.5], ["O", "24e", 0.2578, 0, 0]], "relaxed_in": "LDA", "starting_structure": "a measured one from the Crystallography Open Database", "before_relaxation": {"space_group": "Fm-3m", "cell": {"a": 8.064}, "sites": [["Ba", "8c", 0.25, 0.25, 0.25], ["Ni", "4a", 0, 0, 0], ["W", "4b", 0.5, 0.5, 0.5], ["O", "24e", 0.253, 0, 0]]}}, "values": {"volume_Å3_per_atom": 12.41, "density_g_per_cm3": 8.21, "formation_energy_eV_per_atom": -2.64, "band_gap_eV": 1.26, "least_direct_gap_eV": 1.28, "magnetic_order": "antiferromagnetic", "net_spin_moment_μB_per_formula_unit": 0.0, "largest_atomic_spin_moment_μB": 1.48}, "measured": ["Measured at an unlisted temperature: a = 8.064 Å (Nomura and Kawakubo, Journal of the Physical Society of Japan 17, 1771, 1962; COD 1541639). The relaxed volume is 5.4% smaller. In the measured cell, the relaxed fractional coordinates put every atom within 0.04 Å of its measured place."], "notes_on_the_results": {"notes": ["Relaxed Ba₂NiWO₆: space group Fm-3m, 10 atoms in the primitive cell, 12.41 Å³ per atom, 8.21 g/cm³", "Neighbours: Ba has 12 O at 2.80 Å [BaO₁₂ cuboctahedron]. Ni has 6 O at 2.04 Å [NiO₆ octahedron]. W has 6 O at 1.92 Å [WO₆ octahedron]. O has 1 W at 1.92 Å, 1 Ni at 2.04 Å (W–O–Ni 180°) and 4 Ba at 2.80 Å. The shortest Ba–Ni distance is 3.43 Å, Ba–W 3.43 Å, Ba–Ba 3.96 Å and Ni–W 3.96 Å.", "Formation energy: −2.640 eV per atom, from bcc Ba (space group Im-3m), ferromagnetic fcc Ni (space group Fm-3m), bcc W (space group Im-3m) and O₂ molecules.", "Magnetism: antiferromagnetic, with no net moment. Spins are opposed in half of the Ni–Ni pairs at 5.60 Å and in all at 7.92 Å. The spins form alternating (111) layers, 4.6 Å apart. The moments within atomic spheres, whose radii are about 0.4 of each atom's shortest bond and so grow with it, are Ni ±1.48, O ±0.05 μB.", "This is the lowest state found from four collinear starts. On the structure relaxed from parallel spins, rougher runs with fewer k-points give the states these energies in meV per Ni, by the share of Ni–Ni pairs that are opposed: this order (half at 5.60 Å), −80; 2/3 at 5.60 Å, −4.1; parallel, 0; no moments, +412. With the full k-points, and relaxed only where that promised a gain, this state lies 80 meV per Ni below parallel spins. Relaxing this order promised next to no gain, so its structure is the one to which the parallel start relaxed. In the list, the state at +412 is a metal.", "Band gap (LDA): 1.26 eV, indirect. The least direct gap is 1.28 eV. That is in the zone of the magnetic cell, which is twice as large as the crystal's primitive cell and folds its bands."]}, "run_times": {"this_calculation": ["LDA single point, 9 runs: from 6 s (10 atoms, 5×5×5 k-mesh, spin-polarised, light settings) to 33 s (20 atoms, 196 k-points, spin-polarised) on 4 vCPUs (Intel Xeon), summing to 2.2 min.", "LDA relaxation (10 atoms, 5×5×5 k-mesh, spin-polarised, 5 steps): 14 s on 4 vCPUs (Intel Xeon).", "LDA single point with band energies, 2 runs (20 atoms, 196 k-points, spin-polarised): 8 s (bands at 26 k-points) and 9 s (bands at 37 k-points) on 16 vCPUs (AMD EPYC).", "Together these used 14 vCPU-minutes."]}}